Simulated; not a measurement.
{"formula": "MnCo6Al5", "space_group": "Cmmm", "property": "Bader charges", "method": {"name": "r²SCAN, with Bader's analysis of the density", "program": "our DFT code", "known_error": "In our tests on over 100 crystals, our DFT code's and VASP's mean charges of an element differed by 0.01 e in the median, and by about 0.3 e at most, in perchlorates, where our DFT code's match a calculation with all the electrons."}, "notes": ["Sites are numbered by element in the order of the structure's list, and are given only where an element's atoms differ by 0.05 e or more.", "A Bader charge is not an oxidation state: in a salt it's usually smaller, and in an alloy it also counts how the atoms share the space.", "Our own script averages the atoms' charges, and gives any maximum of the density on a bond between two like atoms of a non-metal or metalloid to those atoms.", "Electrons between the atoms, as in an electride, count as an atom's unless the density has a maximum there.", "The remaining notes are on the crystal's structure and ground state.", "r²SCAN puts the magnetic metals Cr, Fe and Co too low in energy beside many of their compounds, so one that has been made can seem unstable, most of all where that element is among its competing phases.", "r²SCAN can give a metal moments that are too large, or that the real one lacks, and can choose the wrong order."], "values": {"mean_charges_e": {"Mn": 0.48, "Co": -1.74, "Al": 1.99}, "charges_of_unlike_sites_e": {"Co1": -1.61, "Co2": -1.8}, "mean_basin_volumes_Å3": {"Mn": 10.5, "Co": 16.8, "Al": 5.1}}, "structure": {"cell": {"a": 4.037, "b": 12.124, "c": 5.604}, "sites": [["Mn", "2a", 0, 0, 0], ["Co", "4l", 0, 0.5, 0.2526], ["Co", "8n", 0, 0.1671, 0.2502], ["Al", "2d", 0, 0, 0.5], ["Al", "4i", 0, 0.3349, 0], ["Al", "4j", 0, 0.3329, 0.5]], "relaxed_in": "r²SCAN", "starting_structure": "a calculated one from the Alexandria database"}, "ground_state": {"method": "r²SCAN", "program": "our DFT code", "energy_above_hull_meV_per_atom": 16, "magnetic_order": "antiferromagnetic"}, "run_times": {"this_property": ["Our DFT code, r²SCAN single point with Bader charges (24 atoms, 288 k-points, spin-polarised): 73 s on 16 vCPUs (AMD EPYC)."]}}